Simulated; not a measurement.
{"formula": "CsSnSe3", "space_group": "P-1", "property": "point defect", "of": {"defect": "I on Se's site", "site": ["Se", "2i", 0.3358, 0.2091, 0.9476]}, "method": {"name": "DD-RSH-CAM supercell at one k-point, with the atoms held where r²SCAN+rVV10 left them after a search in PBEsol, and corrected for its size", "program": "VASP 6.6.1, with our DFT code for the band gap and the permittivities, and pydefect 0.10.1 for the correction", "known_error": "Seventeen donors' levels were 0.19 eV from measured ones on average, but the six deeper than 0.1 eV were 0.4 off and the worst 1.7."}, "notes": ["Charges from +1 to −1 were calculated, in a supercell of 50 atoms whose images lie 12.0 Å apart. There, at one mean-value k-point, away from Γ, VASP relaxed 14 defect structures with PBEsol, and then, with r²SCAN+rVV10, the best at each charge that the defect held. A relaxation stops, often at its first step in the second functional, once it is predicted to gain under 4 meV more in the first or 8 meV in the second, and that gain is counted. One that runs out of steps may have up to 50 meV left. The size correction (after Kumagai and Oba) uses a static permittivity of 6.0 to 12.9 by axis. Of three sites it is on the one that is lowest at a charge of +1, by 0.18 and 0.20 eV in PBEsol. Its other charges were started only there, and on another site its levels may differ.", "VASP then ran DD-RSH-CAM on four of the defect's structures and on the perfect cell, with the atoms held. Those are the states that were stable in r²SCAN or might become so, and the hybrid hasn't tested any other charge. The valence-band top is the perfect cell's highest level, moved by r²SCAN's step from its k-point to the true top, and the gap of 2.4 eV is DD-RSH-CAM's by our DFT code. These values leave out spin–orbit coupling, which hardly changes the ground state's gap. DD-RSH-CAM's share of exact exchange falls from 100% at short range to 17% at long range, which is the inverse of the crystal's electronic permittivity, and is half way between at 0.4 Å.", "Only the nearest neighbours are listed, so longer bonds may be left out.", "The remaining notes are on the crystal's structure and ground state.", "The gap in r²SCAN+rVV10 is typically 20 to 30% too narrow, by our tests."], "caution": "Some of these results are doubtful; see the notes after them.", "values": {"host_band_gap_eV": 2.44, "stable_charges": [1, 0, -1], "transition_levels": [{"charges": "+1/0", "above_valence_band_eV": 1.89, "below_conduction_band_eV": 0.55}, {"charges": "0/-1", "above_valence_band_eV": 1.93, "below_conduction_band_eV": 0.51}]}, "structure": {"cell": {"a": 7.13, "b": 7.112, "c": 8.08, "alpha": 93.55, "beta": 115.83, "gamma": 109.27}, "sites": [["Cs", "2i", 0.231, 0.1892, 0.3693], ["Sn", "2i", 0.2236, 0.5143, 0.9271], ["Se", "2i", 0.1851, 0.6228, 0.6148], ["Se", "2i", 0.228, 0.6986, 0.2115], ["Se", "2i", 0.3358, 0.2091, 0.9476]], "relaxed_in": "r²SCAN+rVV10", "starting_structure": "a calculated one from the Materials Project"}, "ground_state": {"method": "r²SCAN+rVV10", "program": "our DFT code", "energy_above_hull_meV_per_atom": 0, "magnetic_order": "none"}, "notes_on_the_results": {"notes": ["As the Fermi level rises through the gap, the defect's charge goes from +1 to 0, then −1. (+1/0) lies 1.89 eV above the valence-band top and 0.55 eV below the conduction-band bottom. (0/−1) lies 1.93 eV above the valence-band top and 0.51 eV below the conduction-band bottom.", "Counting from the valence-band top, the study from r²SCAN+rVV10's energies, in HSE06's gap of 1.9 eV, has (+1/0) at 1.37 eV; (0/−1) unsettled at 1.67 eV. That puts (+1/0) 0.52 eV below HSE06's conduction-band bottom. That study's energy at a charge of 0 isn't plain r²SCAN's, whose self-interaction tends to spread a carrier. The trapped electron's energy is taken from its orbital, as calculated in the same structure without that carrier. Not all of that study's levels are settled.", "At a charge of +1, it has 2 Sn at 2.84 to 3.40 Å, where Se had 2 Sn at 2.54 to 2.77 Å, and lies 0.3 Å off the site. At a charge of 0, with one unpaired electron and 45% of the atoms' spin on one Sn and one Se, it has 2 Sn at 3.01 to 3.36 Å, 1 Se at 3.43 Å and 1 Cs at 3.62 Å, where Se had 2 Sn at 2.54 to 2.77 Å, 1 Se at 3.44 Å and 1 Cs at 3.67 Å, and lies 0.4 Å off the site. At a charge of −1, it has 2 Sn at 3.29 Å, 5 Se at 3.30 to 3.98 Å and 2 Cs at 3.66 to 3.82 Å, where Se had 2 Sn at 2.54 to 2.77 Å, 2 Se at 3.44 to 3.74 Å and 2 Cs at 3.67 to 3.79 Å, and lies 0.8 Å off the site.", "With self-interaction taken out, the study in r²SCAN traps an electron 0.52 eV from the conduction-band bottom, at a charge of 0. Methods can differ by half an eV or more on such a carrier, even on one structure.", "At a charge of −1 the extra electrons spread widely from each of the search's usual starting structures that settled in PBEsol, whose conduction band lies too low. So four distorted starting structures were relaxed again at a k-point where that band lies 0.27 eV higher. The lowest structure that kept those electrons localised was relaxed in r²SCAN+rVV10 at the usual k-point, and kept them there too.", "The charge 0 is stable by only 0.02 eV, which is within this method's error, so it may not be stable at all."]}, "run_times": {"this_property": ["Our DFT code, r²SCAN DFPT permittivity and Born charges with their ground state (10 atoms, 48 k-points, further k-points of its own for the field's response): 87 s on 16 vCPUs (AMD EPYC).", "Our DFT code, RPA@r²SCAN dielectric matrix at one q-point with its ground state (10 atoms, 2 k-points, 1,409 empty bands, 150 eV screening cutoff): 53 s on 16 vCPUs (Intel Xeon).", "Our DFT code, DD-RSH-CAM single point (10 atoms, 48 k-points): 1.9 min on 32 vCPUs (Intel Xeon).", "Our DFT code, DD-RSH-CAM's screened stand-in single point with band energies (10 atoms, 48 k-points, bands at 1 k-point): 2.0 min on 32 vCPUs (Intel Xeon).", "Our DFT code, r²SCAN single point, 2 runs (10 atoms): 12 s (36 k-points) and 38 s (144 k-points) on 4 vCPUs (Intel Xeon 6975P-C).", "Our DFT code, r²SCAN single point with band energies, 4 runs (10 atoms): from 12 s (36 k-points, bands at 15 k-points) to 54 s (36 k-points, bands at 146 k-points) on 4 vCPUs (Intel Xeon), summing to 2.1 min.", "Our DFT code, HSE06 single point with band energies (10 atoms, 48 k-points, bands at 1 k-point): 1.9 min on 32 vCPUs (AMD EPYC).", "Our DFT code, r²SCAN DFPT Γ-point phonons, permittivity and Born charges with their ground state (10 atoms, 48 k-points, further k-points of its own for the field's response): 4.0 min on 4 vCPUs (AMD EPYC 9R45).", "pydefect, finite-size charge corrections, 27 runs: 2 to 3 s each on 4 vCPUs (AMD EPYC), summing to 72 s.", "Its runs, timed or not, include those on the perfect crystal, and the semilocal search for the defect's structures."]}}